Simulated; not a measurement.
{"material": "amorphous SiO₂/largely crystalline HfO₂ with an oxide layer of 50% Ga and 50% Mo", "family": "dipole layers between amorphous silica and largely crystalline hafnia", "design": {"dopant": "Ga", "codopant": "Mo", "share": 50}, "added_cations_1e14_per_cm2": {"Ga": 3.63, "Mo": 3.63}, "method": "Learned potentials made this structure. NEP89 quenched the two films, and PET-MAD relaxed them, and then, with every mass set to 25 u, melted the middle of the stack at 5000 K, held it at 3200 K for 4.5 ps, cooled it to 1400 K in 9 ps and then to 100 K, and relaxed it. r²SCAN at 500 eV (PAW, Γ point, dipole correction) then relaxed it for up to 12 steps, towards 0.12 eV/Å. Atoms tagged 0 stayed where the potentials put them, and those tagged 2 moved as one body. The undoped stacks' and crystalline oxides' values were calculated beforehand in the DFT code, with the same PAW files. A threshold shift is the vacuum step of a blank, which is the same stack with a layer of HfO₂, less this stack's.", "check_against_measurements": "This method missed its check: for six elements, differences between mean shifts were 0.32 V off, where 0.25 was allowed and predicting no change gives 0.44. That supports a large change's direction, and not its size. The other quantities are unchecked. No measured shift was compared for Ga. No measured shift was compared for Mo.", "limits": "There is no silicon channel, gate metal or fixed charge, and the layer was put at the interface by hand. The potentials have no explicit long-range electrostatics. PET-MAD's energies favour large dipoles more than r²SCAN's do, so it probably exaggerates differences between layers. The slab's free faces can set its gap. The melt's height is fixed by an assumed volume for each oxide, which the added thickness mostly repeats.", "note": "This is one small glass. Its step scatters from glass to glass by 0.6 to 1.2 V, depending on the layer, so only the mean of many is a prediction. A state's shares are as the DFT code divides it among the atoms, and another division would give other shares.", "zero_of_the_shifts": "The blank only adds HfO₂ to HfO₂, which should shift nothing, yet its vacuum step lies 0.26 ± 0.05 V from that of the stack with no layer, for an unknown cause. So the zero of these shifts is unsure by about that much, and those from the blank were mostly more negative than the measured ones.", "threshold_shift_of_all_cells_V": {"mean": -0.004, "standard_error": 0.075, "cells": 128, "mean_from_the_stack_with_no_layer": 0.261}, "r2SCAN": {"vacuum_step_hafnia_less_silica_eV": -0.33, "slab_gap_eV": 2.316, "highest_filled_state_shares": {"Si": 0.0, "O": 0.94, "Hf": 0.04, "Mo": 0.0, "Ga": 0.02}, "lowest_empty_state_shares": {"Si": 0.02, "O": 0.4, "Hf": 0.01, "Mo": 0.58, "Ga": 0.0}, "threshold_shift_V": -1.583, "largest_force_left_eV_per_angstrom": 0.114, "dopants": {"Ga": {"effective_coordination_number": 4.61, "oxygen_bond_angstrom": 1.901, "share_of_its_oxygens_on_Si": 0.07, "share_of_its_oxygens_on_Hf": 0.73}, "Mo": {"effective_coordination_number": 3.89, "oxygen_bond_angstrom": 1.782, "share_of_its_oxygens_on_Si": 0.24, "share_of_its_oxygens_on_Hf": 0.41}}, "Si_O_Si_bridges": 42, "oxygens_on_one_Si": 11, "O_O_bonds": 0}, "structure_from_the_learned_potentials": {"cell_angstrom": [10.5, 10.5, 30.0], "elements": "Si Si O O O O Si Si O Si Si Si O O Si O O O O O Si Si Si O Si Si O O Si Si O Si O O O O O Si Si O O O O O O O O O O O Si O Si O O O Si O O O Si O O O O O O O O Si Si O O O O O O O O Hf Hf O Hf Hf O O Hf O O Hf Hf O O O Hf O O O O O O O Hf O O Hf Hf Hf Hf O O Hf Hf O O O Hf Hf O O O O O O Hf O O Hf Hf O O O O Hf O O Hf O O O Hf O Hf O O O Mo O Ga O Mo Ga Ga O O Ga O O Mo O O O Mo O O O O O O O", "tags": "01010001011101111101010101100000111011110001101110110101101000011001101012222211222222211221121212121111111222211221222111212212121221111122111111111111111111111111111111", "positions_angstrom": [[0.085, 1.847, 6.484], [1.066, 8.18, 9.594], [5.733, 1.923, 9.146], [8.179, 7.822, 13.187], [9.48, 2.924, 5.852], [9.494, 8.159, 6.424], [8.336, 3.964, 6.479], [1.379, 9.399, 12.693], [6.788, 7.422, 6.194], [3.393, 3.265, 11.54], [6.871, 1.046, 9.848], [3.655, 0.585, 12.819], [6.843, 3.628, 5.905], [3.761, 7.14, 12.021], [4.675, 8.345, 11.46], [1.863, 3.372, 12.019], [2.154, 5.578, 13.383], [0.002, 9.445, 13.533], [8.656, 5.58, 6.375], [4.696, 5.764, 14.21], [0.212, 9.227, 6.775], [9.19, 4.586, 11.3], [4.4, 2.756, 8.751], [6.672, 10.266, 10.669], [8.275, 7.118, 6.856], [8.803, 7.184, 9.935], [1.32, 8.856, 11.1], [4.267, 8.167, 5.412], [3.259, 9.254, 6.162], [3.869, 7.798, 8.531], [1.657, 8.867, 6.051], [5.261, 3.991, 6.166], [8.374, 3.621, 12.302], [8.326, 5.794, 10.643], [7.058, 7.096, 16.074], [4.216, 2.88, 5.541], [4.274, 9.798, 12.048], [5.137, 1.567, 15.482], [3.68, 5.823, 12.902], [3.518, 3.298, 9.941], [1.594, 2.156, 5.934], [10.28, 0.24, 6.288], [2.362, 7.375, 8.959], [4.681, 8.197, 9.853], [2.052, 0.399, 12.673], [8.092, 7.309, 8.476], [8.344, 1.535, 9.55], [4.126, 1.914, 12.023], [0.118, 0.96, 18.915], [3.715, 9.208, 7.733], [7.451, 8.957, 11.981], [6.154, 8.016, 11.932], [5.203, 6.975, 6.091], [4.209, 4.55, 12.055], [8.313, 3.641, 8.06], [6.337, 0.421, 15.574], [7.668, 0.097, 14.572], [0.012, 2.103, 8.085], [10.406, 7.068, 9.752], [4.516, 6.73, 7.531], [3.172, 1.799, 6.212], [5.078, 5.465, 5.466], [3.427, 1.845, 7.822], [10.452, 5.252, 12.075], [9.854, 3.63, 10.153], [3.462, 0.288, 5.655], [4.916, 3.97, 7.778], [8.482, 4.235, 19.191], [8.511, 8.516, 10.817], [9.313, 2.744, 8.953], [1.065, 4.46, 12.942], [0.502, 9.185, 8.393], [8.134, 5.324, 14.421], [4.303, 4.223, 22.775], [1.826, 2.468, 24.533], [4.635, 5.972, 24.587], [9.885, 2.465, 24.587], [1.826, 5.97, 24.533], [1.221, 5.058, 16.389], [6.943, 7.787, 20.278], [3.192, 9.469, 23.06], [7.075, 9.471, 24.531], [5.78, 7.718, 24.161], [0.529, 4.215, 24.162], [4.303, 0.72, 22.776], [1.775, 7.72, 22.574], [0.528, 7.716, 24.161], [4.577, 5.311, 16.919], [5.63, 9.33, 20.605], [0.531, 0.716, 24.162], [8.443, 9.468, 23.06], [0.401, 2.528, 20.838], [5.65, 2.479, 20.662], [9.555, 0.717, 22.775], [6.187, 8.816, 16.775], [7.025, 7.716, 22.574], [2.619, 0.455, 18.718], [1.826, 9.468, 24.533], [8.124, 6.0, 21.019], [7.077, 5.971, 24.534], [10.234, 9.746, 17.129], [1.29, 2.086, 16.496], [6.845, 4.207, 20.478], [5.514, 7.683, 18.513], [5.532, 4.171, 18.897], [1.645, 7.688, 20.489], [4.346, 2.527, 19.04], [3.192, 5.972, 23.06], [5.778, 0.719, 24.162], [4.634, 9.469, 24.586], [7.073, 2.468, 24.532], [4.146, 9.433, 19.174], [9.206, 9.756, 18.922], [9.886, 5.966, 24.584], [1.775, 4.219, 22.577], [5.004, 8.534, 14.894], [8.442, 2.466, 23.061], [8.443, 5.967, 23.059], [4.632, 2.472, 24.588], [8.18, 9.528, 20.856], [2.938, 2.351, 20.727], [2.962, 7.646, 19.002], [9.553, 4.215, 22.776], [3.106, 3.741, 15.1], [3.192, 2.471, 23.06], [7.025, 0.718, 22.575], [8.114, 2.51, 21.042], [5.778, 4.22, 24.163], [8.788, 3.354, 14.255], [7.023, 4.22, 22.577], [5.703, 6.08, 20.512], [1.775, 0.721, 22.575], [9.554, 7.718, 22.772], [4.286, 5.914, 19.099], [4.536, 2.216, 16.833], [0.509, 5.965, 20.143], [6.743, 0.712, 20.435], [8.204, 1.102, 19.061], [4.304, 7.721, 22.773], [9.885, 9.466, 24.586], [1.481, 0.718, 20.446], [2.965, 5.883, 20.902], [1.649, 4.147, 20.401], [8.679, 7.545, 19.032], [7.352, 10.21, 13.031], [5.836, 2.991, 14.864], [0.436, 3.641, 16.839], [8.54, 1.432, 14.554], [1.274, 0.415, 17.367], [4.234, 9.446, 17.047], [8.301, 7.048, 14.777], [9.274, 5.89, 19.558], [9.407, 2.497, 19.621], [9.946, 7.304, 15.384], [0.422, 9.244, 20.142], [10.414, 9.196, 15.374], [5.22, 0.689, 19.008], [4.118, 0.845, 14.384], [4.606, 4.385, 15.451], [2.998, 4.212, 18.907], [2.89, 9.506, 20.905], [0.368, 3.705, 18.643], [3.284, 8.679, 15.394], [0.24, 3.659, 14.086], [7.324, 9.473, 18.185], [2.847, 7.204, 16.053], [9.221, 3.627, 16.294], [1.81, 9.858, 15.861], [2.423, 8.573, 13.691], [8.25, 9.315, 15.368]]}, "structure_after_r2SCAN": {"cell_angstrom": [10.5, 10.5, 30.0], "elements": "Si Si O O O O Si Si O Si Si Si O O Si O O O O O Si Si Si O Si Si O O Si Si O Si O O O O O Si Si O O O O O O O O O O O Si O Si O O O Si O O O Si O O O O O O O O Si Si O O O O O O O O Hf Hf O Hf Hf O O Hf O O Hf Hf O O O Hf O O O O O O O Hf O O Hf Hf Hf Hf O O Hf Hf O O O Hf Hf O O O O O O Hf O O Hf Hf O O O O Hf O O Hf O O O Hf O Hf O O O Mo O Ga O Mo Ga Ga O O Ga O O Mo O O O Mo O O O O O O O", "tags": "01010001011101111101010101100000111011110001101110110101101000011001101012222211222222211221121212121111111222211221222111212212121221111122111111111111111111111111111111", "positions_angstrom": [[0.085, 1.847, 6.484], [1.063, 8.156, 9.563], [5.733, 1.923, 9.146], [8.286, 7.664, 13.148], [9.48, 2.924, 5.852], [9.494, 8.159, 6.424], [8.336, 3.964, 6.479], [1.447, 9.346, 12.622], [6.788, 7.422, 6.194], [3.414, 3.194, 11.491], [6.873, 1.022, 9.814], [3.747, 0.518, 12.72], [6.843, 3.628, 5.905], [3.854, 7.048, 11.986], [4.77, 8.255, 11.43], [1.904, 3.274, 12.025], [2.237, 5.491, 13.34], [0.075, 9.385, 13.472], [8.656, 5.58, 6.375], [4.834, 5.647, 14.118], [0.212, 9.227, 6.775], [9.24, 4.556, 11.304], [4.4, 2.756, 8.751], [6.668, 10.21, 10.558], [8.275, 7.118, 6.856], [8.842, 7.133, 9.908], [1.332, 8.828, 11.047], [4.267, 8.167, 5.412], [3.259, 9.254, 6.162], [3.869, 7.798, 8.531], [1.657, 8.867, 6.051], [5.261, 3.991, 6.166], [8.412, 3.579, 12.281], [8.372, 5.762, 10.642], [7.134, 6.882, 16.054], [4.216, 2.88, 5.541], [4.374, 9.701, 12.028], [5.301, 1.537, 15.307], [3.773, 5.72, 12.86], [3.469, 3.308, 9.894], [1.594, 2.156, 5.934], [10.28, 0.24, 6.288], [2.362, 7.375, 8.959], [4.723, 8.147, 9.827], [2.143, 0.329, 12.602], [8.092, 7.309, 8.476], [8.342, 1.547, 9.538], [4.173, 1.824, 11.874], [0.178, 0.91, 18.701], [3.715, 9.208, 7.733], [7.58, 8.76, 12.022], [6.252, 7.886, 11.862], [5.203, 6.975, 6.091], [4.269, 4.449, 11.998], [8.313, 3.641, 8.06], [6.427, 0.359, 15.477], [7.739, -0.048, 14.512], [0.012, 2.103, 8.085], [10.436, 7.008, 9.68], [4.516, 6.73, 7.531], [3.172, 1.799, 6.212], [5.078, 5.465, 5.466], [3.427, 1.845, 7.822], [10.517, 5.195, 12.074], [9.893, 3.624, 10.136], [3.462, 0.288, 5.655], [4.916, 3.97, 7.778], [8.585, 4.17, 18.972], [8.606, 8.471, 10.798], [9.313, 2.744, 8.953], [1.12, 4.377, 12.939], [0.502, 9.185, 8.393], [8.316, 5.234, 14.418], [4.351, 4.16, 22.541], [1.874, 2.404, 24.298], [4.683, 5.909, 24.352], [9.933, 2.402, 24.353], [1.874, 5.907, 24.299], [1.233, 5.025, 16.158], [7.006, 7.736, 20.034], [3.24, 9.406, 22.825], [7.123, 9.408, 24.297], [5.828, 7.655, 23.927], [0.577, 4.152, 23.928], [4.351, 0.657, 22.541], [1.823, 7.657, 22.34], [0.576, 7.653, 23.927], [4.585, 5.222, 16.781], [5.68, 9.264, 20.395], [0.579, 0.652, 23.928], [8.491, 9.405, 22.825], [0.456, 2.477, 20.612], [5.723, 2.42, 20.46], [9.603, 0.654, 22.54], [6.309, 8.68, 16.628], [7.073, 7.653, 22.34], [2.682, 0.394, 18.505], [1.874, 9.404, 24.298], [8.202, 5.952, 20.764], [7.125, 5.908, 24.3], [10.224, 9.776, 16.867], [1.425, 2.017, 16.273], [6.934, 4.152, 20.254], [5.572, 7.57, 18.32], [5.62, 4.118, 18.699], [1.704, 7.625, 20.261], [4.424, 2.482, 18.889], [3.24, 5.909, 22.826], [5.826, 0.655, 23.928], [4.682, 9.405, 24.352], [7.121, 2.404, 24.297], [4.202, 9.38, 18.978], [9.271, 9.687, 18.715], [9.934, 5.903, 24.35], [1.823, 4.156, 22.342], [5.13, 8.41, 14.721], [8.49, 2.402, 22.826], [8.49, 5.904, 22.825], [4.68, 2.409, 24.353], [8.251, 9.467, 20.632], [2.995, 2.279, 20.513], [3.028, 7.596, 18.784], [9.601, 4.151, 22.541], [3.223, 3.661, 14.913], [3.24, 2.408, 22.825], [7.073, 0.655, 22.341], [8.18, 2.439, 20.796], [5.825, 4.157, 23.929], [8.784, 3.2, 14.216], [7.071, 4.157, 22.342], [5.774, 6.017, 20.326], [1.823, 0.658, 22.34], [9.602, 7.654, 22.538], [4.355, 5.86, 18.927], [4.695, 2.276, 16.614], [0.579, 5.904, 19.896], [6.808, 0.635, 20.198], [8.264, 1.028, 18.819], [4.352, 7.657, 22.539], [9.933, 9.403, 24.352], [1.546, 0.666, 20.238], [3.015, 5.838, 20.676], [1.7, 4.091, 20.18], [8.78, 7.495, 18.779], [7.453, 10.079, 12.959], [6.055, 2.908, 14.667], [0.523, 3.561, 16.597], [8.674, 1.242, 14.483], [1.316, 0.398, 17.183], [4.347, 9.366, 16.851], [8.409, 6.952, 14.788], [9.35, 5.838, 19.306], [9.471, 2.429, 19.379], [10.058, 7.263, 15.384], [0.482, 9.18, 19.89], [10.708, 9.052, 15.272], [5.271, 0.64, 18.79], [4.246, 0.809, 14.258], [4.721, 4.254, 15.36], [3.08, 4.144, 18.721], [2.937, 9.447, 20.678], [0.493, 3.629, 18.393], [3.433, 8.564, 15.264], [0.262, 3.558, 14.056], [7.315, 9.368, 18.126], [2.994, 7.084, 15.901], [9.259, 3.45, 16.216], [1.945, 9.728, 15.796], [2.477, 8.491, 13.6], [8.077, 9.088, 15.317]]}, "run_times": ["melt and quench of 2 cells with the learned potential PET-MAD, 64 runs (170 atoms): 2,516 to 6,238 s each on 4 vCPUs (AMD EPYC, Intel Xeon).", "r²SCAN relaxation, 128 runs (170 atoms): 104 to 777 s each on 16 vCPUs (AMD EPYC, Intel Xeon).", "HSE06 single point, 4 runs (170 atoms): 717 to 987 s each on 16 vCPUs (AMD EPYC, Intel Xeon)."]}